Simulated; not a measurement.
{"formula": "YIr2Al3", "space_group": "P6/mmm", "property": "Mössbauer parameters", "of": {"nucleus": "193Ir"}, "method": {"name": "r²SCAN", "program": "dft", "known_error": "These runs use the DFT code's usual PAW data, as the ground state did."}, "notes": ["The hyperfine field rests on the calculated magnetic order, leaves out its orbital and dipolar parts, which can be as large, and isn't given as a value. It has hardly been tested at this nucleus, and may be several times off.", "Spin–orbit coupling is left out, which can move the gradients at and beside Ir. In our tests it moved some heavy elements' by next to nothing, and Bi's in Bi₂Se₃ by over half.", "The gradients are those of the magnetic state, whose order, uneven filling of the orbitals or slight distortion can give a site a gradient or an asymmetry that the structure's symmetry forbids."], "caution": "The crystal's structure or ground state is in some doubt; see the notes after the results.", "values": {"sites": {"Ir": {"isomer_shift_mm_per_s": 0.04, "quadrupole_splitting_mm_per_s": 1.85, "Vzz_1e21_V_per_m2": 12.0, "asymmetry": 0, "Vzz_axis": "along c", "contact_hyperfine_field_T": null}}}, "structure": {"cell": {"a": 5.388, "c": 4.071}, "sites": [["Y", "1a", 0, 0, 0], ["Ir", "2c", "1/3", "2/3", 0], ["Al", "3g", 0.5, 0, 0.5]], "relaxed_in": "r²SCAN", "starting_structure": "a calculated one from the Alexandria database"}, "ground_state": {"method": "r²SCAN", "program": "dft", "energy_above_hull_meV_per_atom": 87, "magnetic_order": "ferromagnetic", "kind_of_order_is_decided_in_this_method": false}, "notes_on_the_results": {"notes": ["The parameters are for atoms at rest. Velocities are for the γ ray of 73 keV. The splitting has the sign of eQVzz, for the ground level's tabulated quadrupole moment Q of +751 mb (Stone, IAEA, INDC(NDS)-0833, 2021).", "At Ir the calculation gives a contact hyperfine field of +8.7 T, counted as positive along the crystal's net spin moment.", "By Löwdin's projections in the DFT code, Ir's d orbitals hold 8.20 electrons, and dxy + dx²−y² − (dxz + dyz)/2 − dz² is +0.18, with z along the axis of Vzz. These counts move charge from anions to cations, so they compare only between sites with like neighbours, and to about 0.03 electron. A positive imbalance makes Vzz more positive, but uneven p orbitals, which aren't counted, often outweigh it.", "The isomer shift is against Ir metal, from the density at the nucleus by a straight line that is fitted to the measured shifts of 7 sites. So few sites make the known error itself unsure, and five of them are complex ions, which we calculated in salts of our own choice.", "The remaining notes are on the crystal's structure and ground state.", "The magnetic order is undecided, since the lowest states are too close to rank with confidence. DFT often gives a metal weak moments that the real one lacks, so this one's may not be real."]}, "run_times": {"this_property": ["r²SCAN single point with electric field gradients (6 atoms, 4,500 k-points, spin-polarised): 2.8 min on 4 vCPUs (Intel Xeon).", "r²SCAN single point with electric field gradients on a coarser k-mesh as a check (6 atoms, 2,304 k-points, spin-polarised): 2.4 min on 4 vCPUs (Intel Xeon).", "r²SCAN single point, 2 runs (6 atoms, 972 k-points, spin-polarised): 54 to 67 s each on 4 vCPUs (Intel Xeon).", "Together these used 29 vCPU-minutes."]}}